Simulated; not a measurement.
{"formula": "Ca6Mg5Ag", "space_group": "Cmmm", "property": "electric field gradients and quadrupole couplings", "method": {"name": "r²SCAN", "program": "dft", "known_error": "In our tests on 74 crystals, 83 quadrupole couplings of various elements lay typically 10% from the measured ones, and within 25% four times in five, though small ones can be far off."}, "notes": ["The gradients are for atoms at rest. Vzz is the tensor's principal value of largest size. A coupling is the size of eQVzz/h, for the isotope's tabulated quadrupole moment Q (Stone, IAEA, INDC(NDS)-0833, 2021). A site's number counts its element's sites in the structure's order."], "caution": "Some of these results are doubtful; see the notes after them.", "structure": {"cell": {"a": 5.565, "b": 16.736, "c": 7.777}, "sites": [["Ca", "4k", 0, 0, 0.2633], ["Ca", "8n", 0, 0.3409, 0.2566], ["Mg", "2b", 0.5, 0, 0], ["Mg", "4i", 0, 0.1694, 0], ["Mg", "4j", 0, 0.1771, 0.5], ["Ag", "2c", 0.5, 0, 0.5]], "relaxed_in": "r²SCAN", "starting_structure": "a calculated one from the Alexandria database"}, "values": {"sites": {"Ca1": {"Vzz_1e21_V_per_m2": 0.31, "asymmetry": 0.3, "isotope": "43Ca", "quadrupole_coupling_size_MHz": 0.308, "highest_NQR_line_MHz": 0.065}, "Ca2": {"Vzz_1e21_V_per_m2": null}, "Mg1": {"Vzz_1e21_V_per_m2": 0.26, "asymmetry": 0.09, "Vzz_axis": "along c", "isotope": "25Mg", "quadrupole_coupling_size_MHz": 1.26, "highest_NQR_line_MHz": 0.379}, "Mg2": {"Vzz_1e21_V_per_m2": 0.03}, "Mg3": {"Vzz_1e21_V_per_m2": 0.17, "asymmetry": 0.42, "Vzz_axis": "along c", "isotope": "25Mg", "quadrupole_coupling_size_MHz": 0.81, "highest_NQR_line_MHz": 0.235}, "Ag": {"Vzz_1e21_V_per_m2": -1.53, "asymmetry": 0.88}}}, "ground_state": {"method": "r²SCAN", "program": "dft", "energy_above_hull_meV_per_atom": 45, "magnetic_order": "none"}, "notes_on_the_results": {"notes": ["In 10²¹ V/m², Vzz comes out as −0.11 (asymmetry 0.54) at Ca2. That isn't given as a value, since it changes much with the k-points.", "At Mg1, a coarser mesh of k-points changes the gradient by 10%.", "At Mg2, a coarser mesh of k-points changes the gradient by 29%.", "At Mg3, a coarser mesh of k-points changes the gradient by 7%.", "At Ca1 and Ag, a coarser mesh of k-points may change the gradient by up to a quarter, or by 0.04 × 10²¹ V/m² where it is small.", "At Mg2 the asymmetry comes out as 0.87, with Vzz along a, and 25Mg's coupling and highest NQR line as 0.132 and 0.036 MHz. Only Vzz is given as a value, and it shows only that the gradient is near zero, since in a metal so small a one may be mostly the k-mesh's noise.", "Where the asymmetry is near 1, Vzz's sign and axis say little."]}, "run_times": {"this_property": ["r²SCAN single point with electric field gradients, 2 runs (12 atoms): 12 s (270 k-points) and 14 s (540 k-points) on 16 vCPUs (AMD EPYC)."]}}